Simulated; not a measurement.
{"formula": "Co13Ni16", "space_group": "I-43m", "property": "relaxed structure and formation energy", "method": {"name": "r²SCAN", "program": "dft", "known_error": "On magnetic metals in our tests, it missed measured formation enthalpies by 0.08 eV per atom and volumes by 2% on average. Its competing phases and elements may have used any of our builds. Put on one zero, their energies agreed within 0.13 meV per atom in nine of ten, but about one magnetic run in fifty ended in another state."}, "notes": ["A learned potential took the relaxation's first steps, and DFT finished it. No distortion of lower symmetry was looked for, except any that an order of spins or orbitals brings, so the crystal may be unstable against one.", "The hull is built from a list of measured and predicted phases of these elements, in the same method. Most of those were relaxed by a learned potential and then loosely by DFT, which in a few left the potential's cell as it was.", "In our tests the cohesive energies of 22 transition metals missed by 0.4 eV per atom on average, and a compound carries its elements' errors in proportion.", "The states at the Fermi level are averaged over about 0.1 eV.", "A label such as Co1 counts that element's sites, in the structure's order.", "The formation energy is relative to ferromagnetic fcc Co (lower in r²SCAN than its usual form) and ferromagnetic fcc Ni.", "Our list of phases has no other structure of this formula, so none was compared.", "r²SCAN puts the magnetic metals Cr, Fe and Co too low in energy beside many of their compounds, so one that has been made can seem unstable, most of all where that element is among its competing phases. In our tests, the formation energies of CoSb, Co₂P, Zr₂Co, HfCo₂, FeGe, FeSi and Cr₃Si lay about 0.1 to 0.2 eV per atom above measured ones, but those of Pt's alloys with Cr or Fe (CrPt₃, FePt, FePt₃ and Fe₃Pt) lay about as far below.", "r²SCAN can give a metal moments that are too large, or that the real one lacks, and can choose the wrong order."], "values": {"formation_energy_eV_per_atom": 0.061, "energy_above_hull_meV_per_atom": 83, "cohesive_energy_eV_per_atom": 4.63, "band_gap_eV": 0.0, "states_at_fermi_level_per_eV_per_atom": 0.83, "unenhanced_sommerfeld_coefficient_mJ_per_K2_per_mol_of_atoms": 1.95, "density_g_per_cm3": 9.04, "volume_Å3_per_atom": 10.8, "magnetic_order": "ferromagnetic", "kind_of_order_is_decided_in_this_method": true, "net_moment_μB_per_formula_unit": 35.32, "dimensions_of_bonding": 3, "is_polar": false, "nearest_neighbours_Å": {"Co–Co": 2.22, "Co–Ni": 2.3, "Ni–Ni": 2.46}, "neighbours": {"Co1": "4 Ni at 2.61 Å and 12 Co at 2.65 Å", "Co2": "4 Co (1 at 2.22, 2 at 2.29 and 1 at 2.65 Å) and 8 Ni at 2.30 to 2.84 Å [distorted icosahedron]", "Ni1": "6 Ni (3 at 2.46 and 3 at 2.88 Å) and 10 Co (6 at 2.56, 1 at 2.61 and 3 at 2.84 Å)", "Ni2": "5 Co (1 at 2.30, 2 at 2.41 and 2 at 2.56 Å) and 8 Ni at 2.46 to 2.88 Å"}, "lowest_mixture_of_other_formulas": [{"formula": "CoNi", "space_group": "Pmma", "share_of_atoms": 0.867, "formation_energy_eV_per_atom": -0.024, "structure_is_from": "our own calculations"}, {"formula": "CoNi8", "space_group": "I4/mmm", "share_of_atoms": 0.133, "formation_energy_eV_per_atom": -0.007, "structure_is_from": "Alexandria"}], "energy_above_that_mixture_meV_per_atom": 83}, "structure": {"cell": {"a": 8.556}, "sites": [["Co", "2a", 0, 0, 0], ["Co", "24g", 0.0917, 0.0917, 0.2808], ["Ni", "8c", 0.3241, 0.3241, 0.3241], ["Ni", "24g", 0.1421, 0.1421, 0.5402]], "relaxed_in": "r²SCAN", "before_relaxation": {"source": "a calculated one from the Open Quantum Materials Database", "space_group": "I-43m", "cell": {"a": 8.573}, "sites": [["Co", "2a", 0, 0, 0], ["Co", "24g", 0.0916, 0.0916, 0.2808], ["Ni", "8c", 0.3251, 0.3251, 0.3251], ["Ni", "24g", 0.1416, 0.1416, 0.541]]}}, "run_times": {"relaxation_and_ground_state": ["The learned potential PET-OMat, first guess at the structure, which DFT may not use (29 atoms): 9 s on 4 vCPUs (Intel Xeon).", "r²SCAN single point, 5 runs: from 18 s (29 atoms, 5×5×5 k-mesh, light settings) to 2.8 min (58 atoms, 54 k-points, spin-polarised, light settings) on 4 vCPUs, summing to 6.5 min.", "r²SCAN single point, 3 runs (spin-polarised): from 17 s (29 atoms, 5×5×5 k-mesh, light settings) to 42 s (29 atoms, 7×7×7 k-mesh) on 16 vCPUs (AMD EPYC), summing to 95 s.", "r²SCAN relaxation (29 atoms, 5×5×5 k-mesh, spin-polarised, 4 steps): 27 s on 16 vCPUs (AMD EPYC).", "r²SCAN single point, 4 runs (29 atoms, 5×5×5 k-mesh, spin-polarised, light settings): 2.7 to 16 min each on 4 vCPUs (Intel Xeon 6975P-C), summing to 27 min.", "r²SCAN single point, 4 runs (29 atoms, spin-polarised): from 43 s (5×5×5 k-mesh, light settings) to 89 s (7×7×7 k-mesh) on 16 vCPUs (AMD EPYC), summing to 4.2 min.", "r²SCAN single point (29 atoms, 5×5×5 k-mesh, spin-polarised, light settings): 6.1 min on one H100 GPU.", "r²SCAN relaxation (29 atoms, 5×5×5 k-mesh, spin-polarised, 4 steps): 16 s on one H100 GPU.", "r²SCAN single point with band energies (29 atoms, 7×7×7 k-mesh, bands at 47 k-points, spin-polarised): 5 s on one H100 GPU.", "Together these used 3.9 vCPU-hours and 6.4 min of an H100."]}}